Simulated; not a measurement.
{"formula": "Nb5Si3", "space_group": "I4/mcm", "property": "relaxed structure and ground state", "method": {"name": "vdW-DF3-opt2", "program": "VASP 6.6.1", "in_general": "The crystal is relaxed with density functional theory in VASP, a plane-wave PAW code, using vdW-DF3-opt2, a nonlocal van der Waals functional, with spin. DFT starts from a learned potential's guess (PET-MAD or PET-OMat) where that lies near the starting structure, and from the starting structure too where the guess goes far. A few collinear magnetic orders are tried wherever a moment survives, and the relaxation keeps the starting symmetry unless such an order lowers it. All this is at 0 K, for perfectly ordered crystals, without zero-point energy, spin–orbit coupling or a Hubbard U. VASP gives the energies, forces and stresses, and our own optimiser moves the atoms and the cell, with the stress corrected for the finite cutoff."}, "structure": {"cell": {"a": 6.577, "c": 11.864}, "sites": [["Nb", "4c", 0, 0, 0], ["Nb", "16l", 0.1658, 0.6658, 0.1495], ["Si", "4a", 0, 0, 0.25], ["Si", "8h", 0.3704, 0.8704, 0]], "relaxed_in": "vdW-DF3-opt2", "starting_structure": "a measured one from the Crystallography Open Database", "before_relaxation": {"space_group": "I4/mcm", "cell": {"a": 6.57, "c": 11.884}, "sites": [["Nb", "4c", 0, 0, 0], ["Nb", "16l", 0.166, 0.666, 0.15], ["Si", "4a", 0, 0, 0.25], ["Si", "8h", 0.375, 0.875, 0]]}}, "values": {"volume_Å3_per_atom": 16.04, "density_g_per_cm3": 7.1, "formation_energy_eV_per_atom": -0.67, "band_gap_eV": 0.0, "magnetic_order": "none"}, "measured": ["Measured at an unlisted temperature: a = 6.570 Å and c = 11.884 Å (Monatshefte für Chemie 86, 859, 1955; COD 1528784). The relaxed volume is the same. In the measured cell, the relaxed fractional coordinates put every atom within 0.05 Å of its measured place. One Si atom's nearest Si in the measured crystal lies at 2.32 Å, and in the relaxed one those two lie 2.41 Å apart. Either the calculation or the measurement may be at fault, since published coordinates are often much less sure than the cell."], "notes_on_the_results": {"notes": ["Relaxed Nb₅Si₃: space group I4/mcm, 16 atoms in the primitive cell, 16.04 Å³ per atom, 7.10 g/cm³", "Neighbours: Nb1 has 6 Si (4 at 2.58 and 2 at 2.97 Å) and 8 Nb at 3.03 Å. Nb2 has 5 Si (1 at 2.60, 2 at 2.64 and 2 at 2.73 Å) and 11 Nb at 2.85 to 3.55 Å. Si1 has 10 Nb (8 at 2.73 and 2 at 2.97 Å). Si2 has 1 Si at 2.41 Å and 8 Nb (2 at 2.58, 2 at 2.60 and 4 at 2.64 Å).", "Formation energy: −0.670 eV per atom, from bcc Nb (space group Im-3m) and Si (space group Fd-3m).", "Magnetism: no moments. No lower state came from starting with parallel spins.", "Band gap (vdW-DF3-opt2): none, so it is a metal. The density of states at the Fermi level, averaged over about 0.1 eV, is 0.39 per eV per atom."]}, "run_times": {"this_calculation": ["VASP, vdW-DF3-opt2 single point, 4 runs (16 atoms): from 82 s (5×5×5 k-mesh, light settings) to 2.0 min (16 k-points, spin-polarised, light settings) on 32 vCPUs (AMD EPYC), summing to 7.4 min.", "The learned potential PET-OMat, finite-difference Hessian to precondition DFT's relaxation, 2 runs (16 atoms): 13 to 14 s each on 4 vCPUs (AMD EPYC).", "VASP, vdW-DF3-opt2 relaxation, 2 runs (16 atoms, 3 steps): 3.0 min (75 k-points) and 4.9 min (200 k-points) on 32 vCPUs (AMD EPYC).", "VASP, vdW-DF3-opt2 single point with band energies (16 atoms, 200 k-points, bands at 61 k-points): 6.2 min on 32 vCPUs (AMD EPYC).", "Together these used 11 vCPU-hours."]}}